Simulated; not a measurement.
{"series": "Ions by the loss of O from Cr(O)X4, in the gas", "what_changes": "the ligand X", "about": "These values are gathered from the members' own records, and the series may have further members that aren't given here. A pair of members is compared in the methods that have both. The methods disagree on it if two put it in opposite orders, each by more than any stated margin, and it's otherwise too close to tell if one is within that margin. Signs are counted likewise. A percentage is null where the mean size is within the margin. Agreement between methods doesn't show that they're right.", "quantities": [{"quantity": "the threshold at 0 K of dissociative attachment, with the electron on what is lost, in eV", "methods_and_checks": ["A threshold is the least energy that an electron has to bring for the parts at rest, with no barrier or resonance calculated, and a negative one means that the step gives out energy. Single points in PySCF, in a triple-zeta basis with diffuse functions (quadruple zeta for CCSD(T)), on ωB97X-D3(BJ) structures, with a shared spin–orbit shift and, unless the value is vertical, zero-point energy. A member may never have been made. Each ion has the lowest form that any start reached. Other isomers weren't searched for, and may lie lower. Thresholds of attachment aren't checked against measurements."], "members": [{"member": "e⁻ + CrOF4 → CrF4 + O⁻ (X = F)", "note": "ωB97M-V is 1.19 eV from CCSD(T) for this value, so the main value is unsure. CCSD(T) is unsure, since its triples move it by 2.05 eV for this value. Its own record has more doubts.", "ωB97M-V": -0.4, "PBE0-D3(BJ)": -0.05, "r²SCAN-D4": 1.19, "B2GP-PLYP-D3(BJ)": 1.9, "CCSD(T)": 0.79}, {"member": "e⁻ + CrOCl4 → CrCl4 + O⁻ (X = Cl)", "note": "ωB97M-V is 0.59 eV from CCSD(T) for this value, so the main value is unsure. CCSD(T) is unsure, since its triples move it by 0.79 eV for this value. Its own record has more doubts.", "ωB97M-V": 0.36, "PBE0-D3(BJ)": 0.58, "r²SCAN-D4": 1.0, "B2GP-PLYP-D3(BJ)": 0.93, "CCSD(T)": 0.94}], "agreement": {"margin": 0.05, "all methods": {"on_each_member's_sign": {"agree": 1, "disagree": 1}, "on_each_pair's_order": {"agree": 0, "disagree": 1}}, "PBE0-D3(BJ) against ωB97M-V": {"on_each_member's_sign": {"agree": 1, "disagree": 0, "too_close_to_tell": 1}, "on_each_pair's_order": {"agree": 1, "disagree": 0}, "mean_difference": 0.285, "mean_absolute_difference_as_percent_of_the_mean_size": 75.0, "mean_absolute_difference_in_changes_between_members_as_percent_of_their_mean_size": 17.1}, "r²SCAN-D4 against ωB97M-V": {"on_each_member's_sign": {"agree": 1, "disagree": 1}, "on_each_pair's_order": {"agree": 0, "disagree": 1}, "mean_difference": 1.11, "mean_absolute_difference_as_percent_of_the_mean_size": 293.4, "mean_absolute_difference_in_changes_between_members_as_percent_of_their_mean_size": 125.0}, "B2GP-PLYP-D3(BJ) against ωB97M-V": {"on_each_member's_sign": {"agree": 1, "disagree": 1}, "on_each_pair's_order": {"agree": 0, "disagree": 1}, "mean_difference": 1.44, "mean_absolute_difference_as_percent_of_the_mean_size": 377.6, "mean_absolute_difference_in_changes_between_members_as_percent_of_their_mean_size": 227.6}, "CCSD(T) against ωB97M-V": {"on_each_member's_sign": {"agree": 1, "disagree": 1}, "on_each_pair's_order": {"agree": 1, "disagree": 0}, "mean_difference": 0.885, "mean_absolute_difference_as_percent_of_the_mean_size": 232.9, "mean_absolute_difference_in_changes_between_members_as_percent_of_their_mean_size": 80.3}}}, {"quantity": "the threshold at 0 K of dissociative ionisation, in eV", "methods_and_checks": ["A threshold is the least energy that an electron has to bring for the parts at rest, with no barrier or resonance calculated, and a negative one means that the step gives out energy. Single points in PySCF, in a triple-zeta basis with diffuse functions (quadruple zeta for CCSD(T)), on ωB97X-D3(BJ) structures, with a shared spin–orbit shift and, unless the value is vertical, zero-point energy. A member may never have been made. Each ion has the lowest form that any start reached. Other isomers weren't searched for, and may lie lower. The check that follows covers only the members that are marked as within it. On 16 measured thresholds of dissociative ionisation (of halomethanes, three hydrides and three carbonyls), ωB97M-V is off by a mean of 0.25 eV (2.1%), which passes the limit of 3% that was set beforehand, as do its trends."], "members": [{"member": "e⁻ + CrOF4 → CrF4⁺ + O + 2 e⁻ (X = F)", "note": "ωB97M-V is 0.75 eV from CCSD(T) for this value, so the main value is unsure. CCSD(T) is unsure, since its triples move it by 1.01 eV for this value. Its own record has more doubts.", "ωB97M-V": 13.29, "PBE0-D3(BJ)": 13.34, "r²SCAN-D4": 14.06, "B2GP-PLYP-D3(BJ)": 14.83, "CCSD(T)": 14.03}, {"member": "e⁻ + CrOCl4 → CrCl4⁺ + O + 2 e⁻ (X = Cl)", "note": "In ωB97M-V, CrOCl4 is a mixture of spins (⟨S²⟩ is 1.04, against 0.00 for a pure singlet), and no energy is corrected for that. In the reference determinant of B2GP-PLYP-D3(BJ), CrCl4⁺ is a mixture of spins (⟨S²⟩ is 0.99, against 0.75 for a pure doublet), which makes B2GP-PLYP-D3(BJ) less sure.", "ωB97M-V": 12.43, "PBE0-D3(BJ)": 12.28, "r²SCAN-D4": 12.35, "B2GP-PLYP-D3(BJ)": 11.93, "CCSD(T)": 12.33}], "agreement": {"margin": 0.05, "all methods": {"on_each_member's_sign": {"agree": 2, "disagree": 0}, "on_each_pair's_order": {"agree": 1, "disagree": 0}}, "PBE0-D3(BJ) against ωB97M-V": {"on_each_member's_sign": {"agree": 2, "disagree": 0}, "on_each_pair's_order": {"agree": 1, "disagree": 0}, "mean_difference": -0.05, "mean_absolute_difference_as_percent_of_the_mean_size": 0.8, "mean_absolute_difference_in_changes_between_members_as_percent_of_their_mean_size": 23.3}, "r²SCAN-D4 against ωB97M-V": {"on_each_member's_sign": {"agree": 2, "disagree": 0}, "on_each_pair's_order": {"agree": 1, "disagree": 0}, "mean_difference": 0.345, "mean_absolute_difference_as_percent_of_the_mean_size": 3.3, "mean_absolute_difference_in_changes_between_members_as_percent_of_their_mean_size": 98.8}, "B2GP-PLYP-D3(BJ) against ωB97M-V": {"on_each_member's_sign": {"agree": 2, "disagree": 0}, "on_each_pair's_order": {"agree": 1, "disagree": 0}, "mean_difference": 0.52, "mean_absolute_difference_as_percent_of_the_mean_size": 7.9, "mean_absolute_difference_in_changes_between_members_as_percent_of_their_mean_size": 237.2}, "CCSD(T) against ωB97M-V": {"on_each_member's_sign": {"agree": 2, "disagree": 0}, "on_each_pair's_order": {"agree": 1, "disagree": 0}, "mean_difference": 0.32, "mean_absolute_difference_as_percent_of_the_mean_size": 3.3, "mean_absolute_difference_in_changes_between_members_as_percent_of_their_mean_size": 97.7}}}, {"quantity": "the threshold at 0 K of dissociative attachment, with the electron on what remains, in eV", "methods_and_checks": ["A threshold is the least energy that an electron has to bring for the parts at rest, with no barrier or resonance calculated, and a negative one means that the step gives out energy. Single points in PySCF, in a triple-zeta basis with diffuse functions (quadruple zeta for CCSD(T)), on ωB97X-D3(BJ) structures, with a shared spin–orbit shift and, unless the value is vertical, zero-point energy. A member may never have been made. Each ion has the lowest form that any start reached. Other isomers weren't searched for, and may lie lower. Thresholds of attachment aren't checked against measurements."], "members": [{"member": "e⁻ + CrOF4 → CrF4⁻ + O (X = F)", "note": "ωB97M-V is 1.15 eV from CCSD(T) for this value, so the main value is unsure. CCSD(T) is unsure, since its triples move it by 2.90 eV for this value.", "ωB97M-V": -2.4, "PBE0-D3(BJ)": -1.92, "r²SCAN-D4": -0.08, "B2GP-PLYP-D3(BJ)": -0.08, "CCSD(T)": -1.25}, {"member": "e⁻ + CrOCl4 → CrCl4⁻ + O (X = Cl)", "note": "ωB97M-V is 0.90 eV from CCSD(T) for this value, so the main value is unsure. CCSD(T) is unsure, since its triples move it by 1.81 eV for this value. Its own record has more doubts.", "ωB97M-V": -2.49, "PBE0-D3(BJ)": -2.08, "r²SCAN-D4": -1.1, "B2GP-PLYP-D3(BJ)": -1.38, "CCSD(T)": -1.6}], "agreement": {"margin": 0.05, "all methods": {"on_each_member's_sign": {"agree": 2, "disagree": 0}, "on_each_pair's_order": {"agree": 1, "disagree": 0}}, "PBE0-D3(BJ) against ωB97M-V": {"on_each_member's_sign": {"agree": 2, "disagree": 0}, "on_each_pair's_order": {"agree": 1, "disagree": 0}, "mean_difference": 0.445, "mean_absolute_difference_as_percent_of_the_mean_size": 18.2, "mean_absolute_difference_in_changes_between_members_as_percent_of_their_mean_size": 77.8}, "r²SCAN-D4 against ωB97M-V": {"on_each_member's_sign": {"agree": 2, "disagree": 0}, "on_each_pair's_order": {"agree": 1, "disagree": 0}, "mean_difference": 1.85, "mean_absolute_difference_as_percent_of_the_mean_size": 75.9, "mean_absolute_difference_in_changes_between_members_as_percent_of_their_mean_size": 1033.3}, "B2GP-PLYP-D3(BJ) against ωB97M-V": {"on_each_member's_sign": {"agree": 2, "disagree": 0}, "on_each_pair's_order": {"agree": 1, "disagree": 0}, "mean_difference": 1.72, "mean_absolute_difference_as_percent_of_the_mean_size": 70.1, "mean_absolute_difference_in_changes_between_members_as_percent_of_their_mean_size": 1344.4}, "CCSD(T) against ωB97M-V": {"on_each_member's_sign": {"agree": 2, "disagree": 0}, "on_each_pair's_order": {"agree": 1, "disagree": 0}, "mean_difference": 1.02, "mean_absolute_difference_as_percent_of_the_mean_size": 41.7, "mean_absolute_difference_in_changes_between_members_as_percent_of_their_mean_size": 288.9}}}]}